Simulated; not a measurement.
{"film": "amorphous In–Ga oxide (In:Ga = 1:1)", "defect": "an oxygen vacancy", "method": "Plane-wave PAW DFT in VASP 6.6.1, with the potentials In_d, Ga_d_GW, Zn, O and H, at 450 eV, in a periodic amorphous cell of about 72 metal atoms, made self-consistent at the one k-point (¼, ¼, ¼). Each run begins with a rough one in PBEsol, which in a charged cell gives a BRMIX warning, as it starts from neutral atoms. Every run is a single point at a structure that r²SCAN relaxed in our DFT code, in a cell that a learned potential had quenched. A defect's structure is a minimum from a search about one site. It needn't be the lowest there, nor its charge the stable one. The cell has one defect for about 100 O, and a uniform background cancels any charge. Its O are matched to the perfect film's by the least movement, which also names any vacant site, and a distance from the defect is from the nearest of that site and its H. The O K edge is the absorption of X-rays by one O's 1s electron, in the dipole approximation, as the mean of three polarisations. The cell is made self-consistent, without spin, with a whole 1s electron or half of one taken from that O and from the cell, in the meta-GGA r²SCAN or LAK. With that density held, the empty levels are found at four special k-points. A line's energy is its level, plus the cost in total energy of the whole hole in the same functional, plus one constant for each method, which puts crystalline ZnO's highest peak at 537.6 eV, the median of seven published spectra, which span 1.1 eV. Lines are Gaussians, 1 eV wide at half height, and there are no vibrations or excitations of a second electron. Everything is for 528 to 548 eV. The edge is where the cross-section first reaches 0.25 Mb, the mean energy is weighted by it, and a peak is a maximum that stands out by 3% of the highest. An initial-state shift is the depth of r²SCAN's 1s level with no hole, less the mean in the perfect cell. For that, the levels of the half of the atoms that lie furthest from the defect are aligned with the perfect cell's. The O is the hydroxyl's, or at a vacancy the one within 4 Å whose level the vacancy changes most, up or down. It's compared with the O at the same site of the perfect film. A film's spectrum would be the mean over all its O. The initial-state shifts aren't corrected for the charged defect's periodic images or background. In, Ga and Zn count as bonded to O within 2.65, 2.35 and 2.5 Å, and to H within 2.45, 2.2 and 2.25, and H to O within 1.3.", "film's_making": "The film is modelled by 8 cubic, periodic and stoichiometric cells of 180 atoms, with no surface and no hydrogen of their own. A learned potential cooled each from a melt, at 10 K/ps from 1,900 to 700 K, at no pressure. r²SCAN relaxed the cells to zero pressure, though a cube keeps a shear stress of about 1 GPa, and aged them: it put a vacancy (neutral, and +2) or a proton at each O, or a hydride beside each metal atom, relaxed, undid that and relaxed again, and kept any form that was over 0.04 eV lower with no O–O or metal–metal bond. A wider search can still find lower ones. A sputtered or ALD film isn't made so, and its structure may differ.", "known_errors": "At three sites in r²SCAN with a whole hole, a 3×3×3 mesh in place of the four k-points changed the cross-section by 1% on average, and moved the edge and peaks by at most 0.1 eV, though a faint peak can come or go. No larger cell was tried, and no second code has repeated a spectrum.", "lab_check": "Six measured peaks of crystalline β-Ga₂O₃, In₂O₃ and Mg(OH)₂ were compared with our nearest ones. On the scale that we had fixed beforehand, from the highest peaks of ZnO and MgO, r²SCAN's with a whole hole were 1.0 eV off on average, or 30% of the peaks' spacing, which misses our bar of 15%. That matched different peaks of MgO, so after seeing the spectra we set the scale here on ZnO alone. On it the miss is 0.5 eV (15%) with a whole hole in either functional, which is no fresh test. Half a hole does as well on the oxides, but gives no separate first peak in the hydroxide. The heights weren't checked, and we found no measured spectrum of a film like these or of a defect.", "series": "O K edges: oxygen vacancies in amorphous In–Ga oxide (In:Ga = 1:1)", "cell": {"name": "cell 3, site 88", "atoms_with_no_defect": "In36 Ga36 O108", "side_Å": 13.2, "film's_density_g/cm³": 6.02}, "charge": "+2", "metals_about_the_vacant_site_in_the_perfect_film": "In2Ga", "atoms_within_4_Å_of_the_defect_or_described_below,_by_their_numbers_in_this_cell,_xyz_in_Å": "the vacant site: 0.00 0.00 0.00; In 34: -1.88 -0.79 0.60; O 126: 2.02 -0.73 0.95; O 178: -0.28 -2.19 0.86; O 86: -2.12 1.28 -0.23; Ga 50: -0.67 2.45 -0.14; In 2: 1.38 -2.14 -0.57; O 163: 0.38 -1.38 -2.25; O 149: 0.21 2.10 -1.69; O 111: 0.08 2.47 1.53; O 76: -2.05 0.27 2.40; In 8: 0.91 0.54 -3.03; In 33: 1.04 -1.70 2.59; Ga 65: -0.77 1.53 2.87; O 172: -3.02 -0.99 -1.20; O 177: 0.40 0.24 3.59; Ga 61: 3.36 0.43 1.41; O 150: 2.92 2.11 0.74; O 162: 2.88 0.97 -2.14; In 30: -1.74 -2.06 -2.65; O 137: -1.85 -0.09 -3.50; In 32: -3.21 0.95 -2.16", "about_this_form": ["A wider search in r²SCAN has since found a lower form at this site and charge.", "The film doesn't go back once this defect is undone, so its changes include a lasting rearrangement."], "O": "atom 178", "is": "the most changed O within 4 Å", "neighbours_(and_how_many_O_each_metal_has)": "In at 2.14 Å (5 O), In at 2.19 Å (6 O), In at 2.23 Å (6 O), In at 2.26 Å (6 O)", "from_the_defect_Å": 2.36, "in_the_perfect_film": "In at 2.09 Å (6 O), In at 2.10 Å (6 O), In at 2.13 Å (5 O)", "moved_from_there_Å": 0.47, "initial-state_shift_in_r²SCAN_eV": 0.78, "of_which_the_change_from_the_perfect_film_eV": 1.03, "absorption_in_the_perfect_film": {"cross-section_in_Mb_at_every_0.5_eV_from_528_eV": {"r²SCAN, whole hole": "0.00 0.00 0.00 0.00 0.01 0.04 0.12 0.30 0.58 0.96 1.19 0.99 0.68 0.52 0.46 0.56 0.77 0.86 0.73 0.61 0.50 0.46 0.48 0.50 0.49 0.48 0.45 0.43 0.41 0.40 0.41 0.39 0.40 0.38 0.36 0.37 0.39 0.39 0.38 0.39 0.40", "r²SCAN, half a hole": "0.00 0.00 0.00 0.01 0.03 0.09 0.19 0.31 0.51 0.89 1.24 1.16 0.84 0.59 0.55 0.70 0.93 0.99 0.89 0.74 0.62 0.59 0.61 0.61 0.60 0.59 0.58 0.54 0.49 0.49 0.47 0.46 0.45 0.43 0.43 0.43 0.43 0.41 0.41 0.42 0.44", "LAK, whole hole": "0.00 0.00 0.00 0.00 0.01 0.04 0.13 0.31 0.57 0.95 1.19 1.00 0.69 0.50 0.45 0.57 0.76 0.80 0.67 0.56 0.46 0.43 0.46 0.48 0.47 0.46 0.44 0.42 0.40 0.40 0.41 0.40 0.40 0.38 0.35 0.36 0.37 0.38 0.38 0.38 0.40"}, "peaks_in_eV_(and_Mb)": {"r²SCAN, whole hole": "533.0 (1.19), 536.4 (0.86), 539.5 (0.50)", "r²SCAN, half a hole": "533.1 (1.27), 536.3 (1.00)", "LAK, whole hole": "533.0 (1.19), 536.3 (0.81), 539.5 (0.48)"}, "edge_eV": {"r²SCAN, whole hole": 531.38, "r²SCAN, half a hole": 531.28, "LAK, whole hole": 531.36}, "mean_energy_eV": {"r²SCAN, whole hole": 538.35, "r²SCAN, half a hole": 538.42, "LAK, whole hole": 538.34}}, "absorption_with_the_defect": {"cross-section_in_Mb_at_every_0.5_eV_from_528_eV": {"r²SCAN, whole hole": "0.00 0.00 0.00 0.00 0.00 0.02 0.10 0.24 0.49 0.79 1.15 1.41 1.29 0.79 0.41 0.32 0.35 0.46 0.59 0.68 0.69 0.61 0.55 0.59 0.58 0.50 0.48 0.51 0.51 0.47 0.39 0.33 0.29 0.29 0.31 0.34 0.35 0.33 0.33 0.36 0.36", "r²SCAN, half a hole": "0.00 0.00 0.00 0.00 0.01 0.04 0.13 0.31 0.51 0.77 1.17 1.57 1.55 0.99 0.54 0.44 0.48 0.57 0.69 0.78 0.79 0.71 0.71 0.73 0.67 0.61 0.63 0.67 0.65 0.57 0.46 0.37 0.34 0.35 0.38 0.39 0.37 0.36 0.38 0.39 0.40", "LAK, whole hole": "0.00 0.00 0.00 0.00 0.00 0.04 0.14 0.29 0.52 0.77 1.11 1.37 1.24 0.77 0.41 0.32 0.35 0.44 0.57 0.67 0.67 0.56 0.52 0.56 0.54 0.47 0.46 0.50 0.51 0.46 0.38 0.33 0.30 0.30 0.31 0.34 0.35 0.33 0.33 0.35 0.35"}, "peaks_in_eV_(and_Mb)": {"r²SCAN, whole hole": "533.6 (1.43), 537.8 (0.70), 539.6 (0.60)", "r²SCAN, half a hole": "533.7 (1.64), 537.8 (0.80), 541.6 (0.67)", "LAK, whole hole": "533.6 (1.38), 537.7 (0.68), 539.6 (0.57), 541.8 (0.51)"}, "edge_eV": {"r²SCAN, whole hole": 531.52, "r²SCAN, half a hole": 531.34, "LAK, whole hole": 531.4}, "mean_energy_eV": {"r²SCAN, whole hole": 538.2, "r²SCAN, half a hole": 538.25, "LAK, whole hole": 538.17}}, "change_from_the_perfect_film_eV": {"edge": {"r²SCAN, whole hole": 0.14, "r²SCAN, half a hole": 0.06, "LAK, whole hole": 0.04}, "mean energy": {"r²SCAN, whole hole": -0.16, "r²SCAN, half a hole": -0.18, "LAK, whole hole": -0.17}}, "run_times": ["r²SCAN ground state, with core levels and field gradients, in VASP, 2 runs (179 to 180 atoms): 501 to 851 s each on 16 vCPUs (AMD EPYC, Intel Xeon).", "r²SCAN single point with a core hole, and its absorption at that density, in VASP, 2 runs (179 to 180 atoms): 2,168 to 2,503 s each on 16 vCPUs (AMD EPYC, Intel Xeon).", "r²SCAN single point with half a core hole, and its absorption at that density, in VASP, 2 runs (179 to 180 atoms): 2,356 to 2,547 s each on 16 vCPUs (AMD EPYC, Intel Xeon).", "LAK single point with a core hole, and its absorption at that density, in VASP, 2 runs (179 to 180 atoms): 2,729 to 3,049 s each on 16 vCPUs (AMD EPYC).", "LAK ground state, with core levels and field gradients, in VASP, 2 runs (179 to 180 atoms): 693 to 827 s each on 16 vCPUs (Intel Xeon)."]}